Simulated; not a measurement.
{"formula": "PtTe", "space_group": "R-3m", "property": "sound speeds, the Debye temperature, and rough estimates of the thermal conductivity", "method": {"name": "Christoffel's equation for sound, starting from the crystal as relaxed in PBE+D3", "program": "dft", "run_in": "PBE+D3", "by_quantity": ["Debye temperature, longitudinal speed of sound, transverse speed of sound: PBE+D3, from the elastic constants"], "in_general": "The elastic constants, from strained cells in the ground state's own method, give the speeds and the Debye temperature. Cahill's model gives the conductivity of a glass, and Slack's formula a rough one for the crystal, with no scattering calculated and the anharmonicity guessed from Poisson's ratio. In our test on 51 measured crystals, with r²SCAN's elastic constants, Slack's was typically off by a factor of 2.6, either way. The ground state's own program gives the stresses. Our own scripts fit the elastic constants to them, and apply the published formulas."}, "values": {"longitudinal_sound_speed_of_a_polycrystal_in_km/s": 3.17, "shear_sound_speed_of_a_polycrystal_in_km/s": 1.6, "Debye_mean_of_the_sound_speeds_in_km/s": 1.74, "highest_sound_speed_in_any_direction_in_km/s": 3.69, "lowest_sound_speed_in_any_direction_in_km/s": 1.2, "acoustic_impedance_of_a_polycrystal_in_MRayl": 38.0, "Debye_temperature_from_the_elastic_constants_in_K": 184, "least_lattice_thermal_conductivity_at_300_K_by_Cahill's_model_in_W/(m_K)": 0.43, "lattice_thermal_conductivity_at_300_K_by_Slack's_formula_in_W/(m_K)": null}, "structure": {"cell": {"a": 3.972, "c": 19.628}, "sites": [["Pt", "6c", 0, 0, 0.1293], ["Te", "6c", 0, 0, 0.3994]], "relaxed_in": "PBE+D3", "starting_structure": "a measured one from the Crystallography Open Database"}, "notes_on_the_results": {"notes": ["Sound, from the elastic constants by the DFT code's PBE+D3: in a polycrystal 3.17 km/s lengthwise and 1.60 in shear, from a bulk modulus of 79.4 GPa, a shear modulus of 30.5 GPa and a density of 11.99 g/cm³. Its acoustic impedance is 38.0 MRayl.", "The three waves' speeds in km/s are 3.49, 2.15 and 1.20 along a; 2.68, 1.77 and 1.77 along c. Over all directions they range from 1.20 to 3.69.", "Debye temperature: 184 K, from a mean speed of 1.74 km/s, which is over the single crystal's directions and weights the slowest waves most.", "Cahill's model gives 0.43 W/(m K) at 300 K for the conductivity that its lattice would have as a glass, which is roughly the least that it could have.", "In PBE+D3 it is a metal, whose electrons carry and scatter heat, so Slack's estimate is left out."]}, "run_times": {"this_calculation": ["PBE+D3 relaxation in a fixed cell for the elastic constants, 4 runs (4 atoms, 19×19×19 k-mesh): from 58 s to 2.7 min (both of those: 5 steps) on 16 vCPUs, summing to 5.9 min."]}}